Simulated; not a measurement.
{"formula": "La6RuAg2", "space_group": "P2_1/c", "property": "Bader charges", "method": {"name": "r²SCAN, with Bader's analysis of the density", "program": "our DFT code", "known_error": "In our tests on over 100 crystals, our DFT code's and VASP's mean charges of an element differed by 0.01 e in the median, and by about 0.3 e at most, in perchlorates, where our DFT code's match a calculation with all the electrons."}, "notes": ["Sites are numbered by element in the order of the structure's list, and are given only where an element's atoms differ by 0.05 e or more.", "A Bader charge is not an oxidation state: in a salt it's usually smaller, and in an alloy it also counts how the atoms share the space.", "Our own script averages the atoms' charges, and gives any maximum of the density on a bond between two like atoms of a non-metal or metalloid to those atoms.", "Electrons between the atoms, as in an electride, count as an atom's unless the density has a maximum there."], "caution": "The crystal's structure or ground state is in some doubt; see the notes after the results.", "structure": {"cell": {"a": 6.578, "b": 9.56, "c": 10.788, "beta": 124.56}, "sites": [["La", "4e", 0.0525, 0.2001, 0.4667], ["La", "4e", 0.3664, 0.6647, 0.4633], ["La", "4e", 0.387, 0.0249, 0.28], ["Ru", "2a", 0, 0, 0], ["Ag", "4e", 0.0923, 0.0909, 0.7462]], "relaxed_in": "r²SCAN", "starting_structure": "a calculated one from the Alexandria database"}, "values": {"mean_charges_e": {"La": 0.78, "Ru": -1.67, "Ag": -1.51}, "charges_of_unlike_sites_e": {"La1": 0.74, "La2": 0.78, "La3": 0.83}, "mean_basin_volumes_Å3": {"La": 30.7, "Ru": 27.8, "Ag": 33.6}}, "ground_state": {"method": "r²SCAN", "program": "our DFT code", "energy_above_hull_meV_per_atom": 42, "magnetic_order": "ferromagnetic", "kind_of_order_is_decided_in_this_method": false}, "notes_on_the_results": {"notes": ["The remaining notes are on the crystal's structure and ground state.", "The magnetic order is undecided, since the lowest states are too close to rank with confidence. DFT often gives a metal weak moments that the real one lacks, so this one's may not be real."]}, "run_times": {"this_property": ["Our DFT code, r²SCAN single point with Bader charges (18 atoms, 180 k-points, spin-polarised): 2.4 min on 16 vCPUs (AMD EPYC)."]}}